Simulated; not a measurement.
{"formula": "CuZn2InSe4", "space_group": "I-42m", "property": "pair of antisites", "of": {"defect": "Cu and Zn on each other's sites", "charge": 0}, "method": {"name": "r²SCAN supercell, relaxed in a fixed cell", "program": "dft", "known_error": "It wasn't checked against measurement; in our tests larger cells changed it by up to 0.52 eV, and may change it by more where the two atoms aren't neighbours or leave their sites."}, "notes": ["Two nearby atoms of unlike elements, from among Cu, In and Zn, were exchanged in a supercell of 64 atoms that repeats every 11.5 Å, and all atoms were relaxed in the fixed cell.", "Only the neutral defect was calculated, though in a crystal with a gap a charged one may cost less.", "The remaining notes are on the crystal's structure and ground state.", "r²SCAN puts Cu's and Ag's filled d levels too high, so such a compound's gap is typically 0.6 to 1.1 eV too narrow, and can close."], "values": {"energy_to_exchange_two_nearby_atoms_eV": 0.21}, "structure": {"cell": {"a": 5.735, "c": 11.497}, "sites": [["Cu", "2a", 0, 0, 0], ["Zn", "4d", 0, 0.5, 0.25], ["In", "2b", 0, 0, 0.5], ["Se", "8i", 0.2356, 0.2356, 0.1284]], "relaxed_in": "r²SCAN", "starting_structure": "a calculated one from the Materials Project"}, "ground_state": {"method": "r²SCAN", "program": "dft", "energy_above_hull_meV_per_atom": 5, "magnetic_order": "none"}, "notes_on_the_results": {"notes": ["The cheapest pair is Cu–Zn (4.06 Å), whose exchange takes 0.21 eV.", "The mean distance to the atoms that were nearest to each site goes from 2.41 to 2.46 Å with Zn on Cu's site (4 Se) and from 2.47 to 2.42 Å with Cu on Zn's site (4 Se).", "The crystal's gap in r²SCAN is 0.71 eV, and the swap leaves no level deep in it, and no free electrons or holes.", "A learned potential (PET-OMat) gave DFT its first guesses, and found no other low minimum by pushing the atoms around this pair, leaving aside any in which it goes back. Also relaxed: In–Zn (4.06 Å), 0.02 eV higher; Cu–In (4.05 Å), 0.72 eV higher."]}, "run_times": {"this_property": ["The learned potential PET-OMat, relaxations of a supercell with an antisite pair (64 atoms, 3 defect positions): 34 s on 16 vCPUs (AMD EPYC).", "r²SCAN relaxation in a fixed cell, 4 runs (64 atoms, 9 k-points): from 37 s to 2.0 min (both of those: 5 steps) on 16 vCPUs, summing to 5.1 min.", "r²SCAN single point, 8 runs (64 atoms): from 47 s (9 k-points, spin-polarised) to 5.8 min (32 k-points) on 16 vCPUs, summing to 16 min.", "r²SCAN single point (8 atoms, 72 k-points): 11 s on 4 vCPUs (Intel Xeon).", "Together these used 5.9 vCPU-hours.", "Its runs, timed or not, include those on the perfect crystal."]}}